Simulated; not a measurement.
{"step": "Mo(CO)5* → Mo(CO)4* + CO*", "face": "Mo(110)", "about": "Part of a network of reactions for the thermal atomic layer deposition of Mo on itself. The slab was cut from the crystal at rev-vdW-DF2's lattice (a = 3.149 Å), and is 6.7 Å thick, with its lowest 50% of atoms held. In rev-vdW-DF2's tests of this slab with Cl, CO and an adatom, a finer k-mesh than the energies' moved an energy of adsorption by up to 0.03 eV (1.5%), a wider cell (where the site was the same) by 0.02 eV (0.8%), and more held layers by 0.02 eV (0.9%), where the percentages are of those energies' mean size. ", "method": "Plane-wave PAW DFT in our DFT code. rev-vdW-DF2 made the structures and vibrations, from starts that learned potentials proposed, and r²SCAN+rVV10, optB88-vdW and RPBE are single points on those structures. optB88-vdW is close kin to rev-vdW-DF2, so their agreement shows little, and RPBE has no dispersion, so it binds large fragments too weakly. A star marks what is adsorbed. Each fragment is alone in its cell on a clean face, where a film that grows is crowded and rough. Energies are electronic, with no zero-point energy unless they say so. The slab is Mo100, with its lowest 50 atoms held, in a cell of 1.75 nm² by 25 Å, with a dipole correction. Its k-mesh is 2×2 shifted for structures and 3×3 for energies, which are extrapolated from a Gaussian smearing of 0.2 eV. Each energy had a search for lower electronic states. rev-vdW-DF2's also tested for a magnet, and the other methods have spin only where it found one. Wavenumbers are with the slab held still, so by the reduced mass the stretch of a bond to one of its atoms is too low, by up to about half where that atom is much the lighter. Reactants and products are each at their lowest found, and apart, from runs that aren't among those timed here. Atoms count as bonded within 1.22 times the sum of their covalent radii plus 0.1 Å, and hollows of different stacking aren't told apart.", "search": "The learned potential PET-MAD began 18 scans and 40 guesses with the bonds half made, and refined the lowest, which it also tried at 24 other places. Another learned potential climbed from 32 copies of the lowest tops. A second search began from a low pose of Mo(CO)5* that DFT had relaxed. DFT tried 4 of the lowest paths, and a lower one may exist. Moves between sites and conformers are taken to be faster than the step. One calculator jumped between all these structures, which is the likely cause of any warning on its trajectory's energy.", "known_errors": ["Against 15 barriers of small molecules on Ru, Rh, Ir and NiAl, derived from measurements (three are those of functionals that match molecular beams, one of them RPBE), the mean absolute error was 0.41 eV (46% of the mean size) in rev-vdW-DF2, 0.50 (55%) in r²SCAN+rVV10, 0.35 (39%) in optB88-vdW and 0.16 (18%) in RPBE. On average rev-vdW-DF2 put the 7 from the gas 0.56 eV (77%) too low, the 5 splittings on the surface 0.29 eV (31%) too low and the 3 recombinations 0.28 eV (22%) too high. In rev-vdW-DF2, 29 differences between them of over 0.2 eV (0.87 on average) were 58% off, and 86% had the right sign. So rev-vdW-DF2 missed our pass mark (0.2 eV and 25%, with differences under 50% off and 85% right in sign). RPBE met it. Trends between faces are barely tested. No measured case had a halogen, a precursor or a large ligand, or was on Mo or a silicide.", "In all 26 whole reactions that were checked against tabulated enthalpies (of metal halides, carbonyls and RuO₄), all four methods put the way from the gaseous precursor to the film too far uphill, by a mean 1.6 to 1.9 eV a molecule (47% to 57% of the mean size). Their spread doesn't show this error, and how it's shared among the steps is unknown.", "A random 162 steps were searched again on PET-MAD alone, about three times as hard and from another seed. In rev-vdW-DF2 its top was over 0.1 eV lower (about 14% of a typical barrier) in 24, and that much higher in 11. Only 10 of the lower ones were converged saddles that lead to the products, and those were at most 0.5 eV lower.", "As a test of the program alone, VASP made r²SCAN+rVV10 single points on the same structures for 1099 steps of smaller fragments without spin. Its barriers differed from our DFT code's by a mean 0.004 eV (0.6% of their mean size), and by at most 0.03."], "outcome": "The top is a saddle that was converged on DFT's forces, with a negative curvature along its mode. DFT relaxations from its two sides gave the structures before and after it. Those could stop at 0.05 eV/Å, so either may be a shelf and no true minimum.", "top_above_the_reactants_eV": {"rev-vdW-DF2": 0.39, "r²SCAN+rVV10": 0.36, "optB88-vdW": 0.36, "RPBE": 0.33, "range": "0.06 eV, 17% of their mean size (0.03 eV without RPBE)"}, "reaction_energy_eV": {"rev-vdW-DF2": -0.79, "r²SCAN+rVV10": -1.03, "optB88-vdW": -0.76, "RPBE": -0.68, "range": "0.35 eV, 43% of their mean size (0.27 eV without RPBE)", "signs": "agree"}, "rates": {"about": "By transition-state theory, at kT/h over the highest in free energy of the top and the two sides, with no tunnelling, diffusion or count of equivalent paths. Where two fragments meet, a constant is per site, and is to be multiplied by both coverages. The adsorbate's atoms vibrate harmonically on a rigid slab, with imaginary modes and those under 50 cm⁻¹ raised to that, which understates the entropy of what is loosely bound.", "°C": [200, 300, 400], "forward": {"rev-vdW-DF2_zero_point_change_to_the_top_eV": 0.01, "rev-vdW-DF2_prefactor_over_the_top_at_300_°C_per_s": "2.6e+12", "log10_rate_constant_per_s": {"rev-vdW-DF2": [8.1, 8.9, 9.4], "r²SCAN+rVV10": [8.5, 9.2, 9.7], "optB88-vdW": [8.4, 9.1, 9.6], "RPBE": [8.8, 9.5, 9.9], "range": [0.7, 0.6, 0.5], "range_without_RPBE": [0.4, 0.3, 0.3]}}, "backward": {"rev-vdW-DF2_zero_point_change_to_the_top_eV": 0.01, "rev-vdW-DF2_prefactor_over_the_top_at_300_°C_per_s": "1.6e+13", "log10_rate_constant_per_s": {"rev-vdW-DF2": [0.4, 2.7, 4.2], "r²SCAN+rVV10": [-1.8, 0.8, 2.7], "optB88-vdW": [1.1, 3.2, 4.7], "RPBE": [2.3, 4.2, 5.6], "range": [4.1, 3.4, 2.9], "range_without_RPBE": [2.9, 2.4, 2.0]}}}, "in_rev-vdW-DF2": {"apart": {"Mo(CO)5*": "Mo to 4 Mo; C to 3 Mo (×4); O to 1 Mo; O to 2 Mo", "Mo(CO)4*": "Mo to 4 Mo; C to 3 Mo (×4); O to 2 Mo; O to 1 Mo", "CO*": "C to 2 Mo; O to 1 Mo"}, "along_the_path": {"before": {"eV_against_the_top_on_the_structures_mesh": -0.38, "parting_Mo1–C6_Å": 2.13, "bonded": "Mo to 4 Mo; C to 3 Mo (×4); O to 1 Mo; O to 2 Mo"}, "top": {"eV_against_the_top_on_the_structures_mesh": 0.0, "parting_Mo1–C6_Å": 3.11, "bonded": "Mo to 4 Mo; C to 2 Mo; C to 3 Mo (×3); O to 1 Mo; O to 2 Mo"}, "after": {"eV_against_the_top_on_the_structures_mesh": 0.0, "parting_Mo1–C6_Å": 3.32, "bonded": "Mo to 4 Mo; C to 3 Mo (×4); O to 1 Mo; O to 2 Mo"}}, "at_the_top": {"bonds_to_the_slab_Å": {"Mo1–Mo(s)": [2.62, 2.67, 2.9, 3.2], "C4–Mo(s)": [2.03, 2.37], "C6–Mo(s)": [1.99, 2.26, 2.66], "O7–Mo(s)": [2.26], "C8–Mo(s)": [2.1, 2.34, 2.4], "C10–Mo(s)": [2.21, 2.35, 2.41], "O11–Mo(s)": [2.15, 2.53]}, "own_bonds_Å": {"Mo1–C2": 2.08, "C2–O3": 1.15, "Mo1–O5": 2.27, "C4–O5": 1.24, "C6–O7": 1.25, "Mo1–C8": 2.29, "Mo1–O9": 2.17, "C8–O9": 1.27, "Mo1–C10": 2.02, "C10–O11": 1.32}, "bader_charge_e": -3.02, "bader_charges_e": {"Mo1": 1.17, "C2": 0.88, "O3": -1.08, "C4": 0.27, "O5": -1.12, "C6": 0.16, "O7": -1.11, "C8": 0.04, "O9": -1.06, "C10": -0.07, "O11": -1.09}, "work_function_eV": {"clean": 4.84, "with_it": 5.22}, "d_band_centre_of_the_bonded_atoms_when_clean_eV": -0.2, "largest_move_of_a_slab_atom_Å": 0.19, "wavenumbers_cm-1": "32i 44 72 94 111 131 139 162 180 210 216 273 279 295 305 326 333 345 349 361 369 392 394 395 411 438 465 496 1170 1337 1442 1481 1993", "structure_Å": "Mo1 0.00 0.00 2.08; C2 0.39 1.35 3.63; O3 0.71 2.12 4.41; C4 -2.63 -0.55 1.74; O5 -2.10 -0.39 2.85; C6 -1.33 2.76 1.55; O7 -0.92 3.73 2.21; C8 0.16 -2.22 1.56; O9 0.35 -2.02 2.80; C10 1.95 0.27 1.62; O11 3.24 0.34 1.90; Mo(s) 1.60 -1.16 -0.04; Mo(s) 0.71 1.50 0.05; Mo(s) -1.17 -1.14 -0.03; Mo(s) -2.01 1.54 0.13; Mo(s) -3.82 -1.01 0.16; Mo(s) -0.21 4.08 0.09; Mo(s) -3.04 4.09 0.01; Mo(s) -0.22 -3.65 0.06; Mo(s) 3.36 1.48 0.08; Mo(s) 4.34 -1.07 0.12"}}, "notes": ["Whatever has over nine atoms other than H is in a wider cell than the rest. Each energy is taken against its own cell's clean slab."], "run_times": ["a search for a fragment's poses with the learned potential PET-MAD (111 atoms): 543 s on 16 vCPUs (AMD EPYC).", "a search for a step's saddles with the learned potential PET-MAD, 3 runs (111 atoms): 1,179 to 2,234 s each on 16 vCPUs (AMD EPYC, AMD EPYC 9755).", "rev-vdW-DF2 search for a saddle and its ends in our DFT code, with the learned potential PET-MAD choosing the steps, 2 runs (111 atoms): 3,849 to 4,199 s each on 16 vCPUs (AMD EPYC, AMD EPYC 9755).", "rev-vdW-DF2 relaxation of a slab in our DFT code (100 atoms): 112 s on 16 vCPUs (AMD EPYC).", "rev-vdW-DF2 single point on a slab in our DFT code, with a search for lower electronic states, 3 runs (100 to 111 atoms): 64 to 1,365 s each on 16 vCPUs (AMD EPYC, AMD EPYC 9755).", "r²SCAN+rVV10 single point on a slab in our DFT code, with a search for lower electronic states, 2 runs (100 to 111 atoms): 253 to 628 s each on 16 vCPUs (AMD EPYC, AMD EPYC 9755).", "optB88-vdW single point on a slab in our DFT code, with a search for lower electronic states, 2 runs (100 to 111 atoms): 78 to 268 s each on 16 vCPUs (AMD EPYC, AMD EPYC 9755).", "RPBE single point on a slab in our DFT code, with a search for lower electronic states, 2 runs (100 to 111 atoms): 63 to 184 s each on 16 vCPUs (AMD EPYC, AMD EPYC 9755).", "searches for saddles and their ends with a learned potential, and not DFT (111 atoms): 32 s on one shared H100.", "rev-vdW-DF2 force constants of an adsorbate by finite differences in our DFT code, 2 runs (111 atoms): 2,683 to 4,328 s each on 16 vCPUs (AMD EPYC 9755)."]}